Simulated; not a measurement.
{"formula": "Sc5RuAu4", "space_group": "P4/mmm", "property": "Mössbauer parameters", "of": {"nucleus": "99Ru"}, "method": {"name": "r²SCAN", "program": "dft", "known_error": "In our tests its isomer shifts missed 11 measured ones by 0.06 mm/s on average, of a range of 1.9."}, "notes": ["The parameters are for atoms at rest. Velocities are for the γ ray of 89.4 keV. The coupling is eQVzz, for the excited level's tabulated quadrupole moment Q of +231 mb (Stone, IAEA, INDC(NDS)-0833, 2021).", "The isomer shift is against Ru metal, from the density at the nucleus by a straight line that is fitted to the measured shifts of 11 sites. Four of those are complex ions, which we calculated in salts of our own choice. We haven't compared this nucleus's calculated couplings with measured ones.", "Spin–orbit coupling is left out, which can move the gradients at and beside Au. In our tests it moved some heavy elements' by next to nothing, and Bi's in Bi₂Se₃ by over half."], "structure": {"cell": {"a": 3.318, "c": 17}, "sites": [["Sc", "1a", 0, 0, 0], ["Sc", "2g", 0, 0, 0.2051], ["Sc", "2g", 0, 0, 0.4108], ["Ru", "1d", 0.5, 0.5, 0.5], ["Au", "2h", 0.5, 0.5, 0.1012], ["Au", "2h", 0.5, 0.5, 0.3066]], "relaxed_in": "r²SCAN", "starting_structure": "a calculated one from the Alexandria database"}, "values": {"sites": {"Ru": {"isomer_shift_mm_per_s": -0.11, "quadrupole_coupling_mm_per_s": 0.39, "Vzz_1e21_V_per_m2": 5.01, "asymmetry": 0, "Vzz_axis": "along c"}}}, "ground_state": {"method": "r²SCAN", "program": "dft", "energy_above_hull_meV_per_atom": 9, "magnetic_order": "none"}, "notes_on_the_results": {"notes": ["By Löwdin's projections, Ru's d orbitals hold 7.58 electrons, and dxy + dx²−y² − (dxz + dyz)/2 − dz² is −0.09, with z along the axis of Vzz. These counts move charge from anions to cations, so they compare only between sites with like neighbours, and to about 0.03 electron. A positive imbalance makes Vzz more positive, but uneven p orbitals, which aren't counted, often outweigh it."]}, "run_times": {"this_property": ["r²SCAN single point with electric field gradients, 2 runs (10 atoms): 10 s (1,024 k-points) and 17 s (2,166 k-points) on 16 vCPUs (AMD EPYC).", "r²SCAN single point (10 atoms, 484 k-points): 23 s on 4 vCPUs (AMD EPYC).", "Together these used 8.7 vCPU-minutes."]}}